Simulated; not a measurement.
{"material": "amorphous SiO₂/largely crystalline HfO₂ with an oxide layer of 50% Dy and 50% Pa", "family": "dipole layers between amorphous silica and largely crystalline hafnia", "design": {"dopant": "Dy", "codopant": "Pa", "share": 50}, "added_cations_1e14_per_cm2": {"Dy": 3.63, "Pa": 3.63}, "method": "Learned potentials made this structure. NEP89 quenched the two films, and PET-MAD relaxed them, and then, with every mass set to 25 u, melted the middle of the stack at 5000 K, held it at 3200 K for 4.5 ps, cooled it to 1400 K in 9 ps and then to 100 K, and relaxed it. r²SCAN in our DFT code at 500 eV (PAW, Γ point, dipole correction) then relaxed it for up to 12 steps, towards 0.12 eV/Å. Atoms tagged 0 stayed where the potentials put them, and those tagged 2 moved as one body. The undoped stacks' and crystalline oxides' values were calculated beforehand in our DFT code, with the same PAW files. A threshold shift is the vacuum step of a blank, which is the same stack with a layer of HfO₂, less this stack's. The learned potential is poor for open 4f shells, so it melted Y in place of Dy, and only the DFT relaxation tells the two apart. There Dy is trivalent, with its 4f electrons held in the core, so their levels are left out of the gap.", "check_against_measurements": "This method missed its check: for six elements, differences between mean shifts were 0.32 V off, where 0.25 was allowed and predicting no change gives 0.44. That supports a large change's direction, and not its size. The other quantities are unchecked. Measured with Dy alone, in other stacks: about −0.25 V from a 1 nm cap, of which an unknown share reached the interface (Van Elshocht et al., Journal of Vacuum Science and Technology B 27, 209, 2009). No measured shift was compared for Pa.", "limits": "There is no silicon channel, gate metal or fixed charge, and the layer was put at the interface by hand. The potentials have no explicit long-range electrostatics. PET-MAD's energies favour large dipoles more than r²SCAN's do, so it probably exaggerates differences between layers. The slab's free faces can set its gap. The melt's height is fixed by an assumed volume for each oxide, which the added thickness mostly repeats.", "note": "This is one small glass. Its step scatters from glass to glass by 0.6 to 1.2 V, depending on the layer, so only the mean of many is a prediction. A state's shares are as our DFT code divides it among the atoms, and another division would give other shares.", "caution": "Some of these results are doubtful; see the notes after them.", "zero_of_the_shifts": "The blank only adds HfO₂ to HfO₂, which should shift nothing, yet its vacuum step lies 0.26 ± 0.05 V from that of the stack with no layer, for an unknown cause. So the zero of these shifts is unsure by about that much, and those from the blank were mostly more negative than the measured ones. This layer's mean shift is negative from the blank and positive from the stack with no layer, so the calculation doesn't show which way it moves a threshold.", "threshold_shift_of_all_cells_V": {"mean": -0.192, "standard_error": 0.068, "cells": 128, "mean_from_the_stack_with_no_layer": 0.073}, "r2SCAN": {"vacuum_step_hafnia_less_silica_eV": -0.662, "slab_gap_eV": 2.611, "highest_filled_state_shares": {"O": 0.93, "Si": 0.0, "Hf": 0.03, "Pa": 0.03, "Dy": 0.01}, "lowest_empty_state_shares": {"O": 0.11, "Si": 0.0, "Hf": 0.0, "Pa": 0.88, "Dy": 0.0}, "threshold_shift_V": -0.628, "largest_force_left_eV_per_angstrom": 0.362, "dopants": {"Dy": {"effective_coordination_number": 5.52, "oxygen_bond_angstrom": 2.278, "share_of_its_oxygens_on_Si": 0.39, "share_of_its_oxygens_on_Hf": 0.56}, "Pa": {"effective_coordination_number": 5.84, "oxygen_bond_angstrom": 2.212, "share_of_its_oxygens_on_Si": 0.29, "share_of_its_oxygens_on_Hf": 0.57}}, "Si_O_Si_bridges": 42, "oxygens_on_one_Si": 12, "O_O_bonds": 0}, "structure_from_the_learned_potentials": {"cell_angstrom": [10.5, 10.5, 30.0], "elements": "O Si O Si O O O Si Si Si Si O O O O O O O Si O O O O O O O O Si Si O O O Si Si Si Si O O O O O Si O Si Si O O Si O O O Si Si Si O O Si O O O O O O O O O O Si Si O O Si O O O Hf Hf O O O O Hf Hf O O Hf O O O Hf Hf O Hf O O O O O O Hf Hf Hf O Hf Hf O O O O O O O O O Hf Hf Hf O O O O Hf Hf O O O Hf O O Hf O Hf Hf O Hf O O O O Hf O O O O Pa Dy Pa O O Dy O O Pa O O O O Dy O O O O O Dy O O Pa O", "tags": "000111001000100001110011001000101100001100001110000111111100111110111110122111221122221221111121112222111211111111122221222222111121212122122222111111111111111111111111", "positions_angstrom": [[5.39, 8.342, 6.04], [2.246, 3.444, 6.124], [2.34, 6.485, 8.108], [4.446, 9.424, 11.886], [9.116, 5.136, 10.972], [7.397, 1.672, 12.53], [1.194, 2.421, 5.407], [0.856, 8.887, 6.623], [7.859, 4.359, 10.257], [4.861, 2.137, 6.739], [2.404, 6.354, 6.479], [0.125, 1.775, 7.732], [9.812, 9.271, 10.365], [1.341, 10.381, 6.185], [5.27, 7.155, 8.356], [6.27, 3.005, 6.751], [5.158, 4.375, 8.599], [3.356, 3.62, 10.128], [2.176, 1.054, 11.234], [5.963, 6.239, 13.181], [3.773, 2.955, 5.832], [7.704, 4.504, 8.634], [9.065, 0.124, 13.935], [5.652, 2.243, 10.539], [3.962, 6.274, 6.11], [1.108, 8.76, 8.22], [1.869, 8.316, 10.52], [6.443, 4.4, 7.604], [5.823, 9.786, 6.654], [7.312, 9.922, 6.065], [7.505, 0.182, 10.443], [1.628, 7.661, 5.884], [5.62, 4.88, 12.454], [7.17, 1.662, 10.935], [0.986, 2.712, 8.712], [5.941, 8.342, 9.212], [6.418, 5.698, 6.611], [5.719, 9.681, 8.283], [3.526, 0.149, 11.204], [0.128, 8.246, 12.6], [4.353, 1.982, 8.29], [0.433, 1.247, 6.228], [5.031, 0.62, 6.18], [8.786, 10.09, 6.618], [0.61, 9.062, 11.321], [5.136, 8.594, 10.625], [3.888, 8.525, 13.102], [1.553, 7.498, 9.122], [9.752, 8.802, 6.355], [9.444, 0.815, 5.766], [1.853, 4.984, 5.789], [2.762, 3.899, 11.593], [0.158, 5.103, 10.428], [3.639, 7.154, 17.512], [1.056, 0.055, 11.819], [2.531, 2.374, 12.211], [8.201, 1.474, 13.962], [5.563, 10.331, 12.716], [0.121, 3.906, 9.359], [8.699, 10.322, 8.233], [7.54, 8.243, 9.488], [6.486, 4.8, 11.037], [6.201, 3.738, 13.453], [0.384, 6.507, 9.69], [1.601, 1.701, 9.857], [2.088, 3.343, 7.723], [1.371, 4.746, 11.493], [8.431, 9.616, 9.644], [4.684, 3.055, 9.434], [8.186, 2.771, 10.378], [8.874, 2.862, 14.424], [5.295, 6.881, 6.754], [3.328, 3.03, 17.605], [7.736, 0.593, 24.589], [7.408, 9.343, 22.776], [5.165, 5.876, 20.291], [7.62, 3.889, 19.231], [0.827, 7.576, 21.023], [10.176, 0.598, 24.538], [4.879, 9.349, 22.58], [1.127, 5.885, 19.111], [2.085, 3.992, 18.922], [1.045, 4.093, 23.065], [2.485, 4.092, 24.591], [4.926, 7.597, 24.538], [8.881, 5.843, 24.165], [6.562, 9.358, 18.742], [7.736, 4.093, 24.593], [2.158, 2.343, 22.777], [4.762, 2.488, 20.422], [6.936, 7.607, 17.558], [6.867, 9.074, 16.151], [10.081, 2.424, 20.459], [5.772, 0.686, 20.854], [2.486, 0.592, 24.591], [0.924, 3.995, 20.841], [6.434, 5.608, 18.731], [0.529, 0.587, 20.888], [7.408, 2.344, 22.778], [3.63, 5.842, 24.166], [3.631, 9.341, 24.165], [6.295, 4.094, 23.066], [7.623, 3.469, 16.953], [10.073, 5.77, 20.439], [10.069, 8.941, 20.481], [2.158, 9.343, 22.776], [0.692, 2.347, 18.698], [3.333, 9.777, 19.796], [8.877, 0.934, 16.813], [2.941, 1.995, 19.948], [1.065, 4.446, 17.071], [8.849, 4.128, 20.85], [6.163, 4.128, 20.922], [0.443, 8.226, 15.414], [2.795, 1.863, 16.138], [1.044, 0.593, 23.065], [8.882, 2.343, 24.166], [10.176, 4.098, 24.535], [10.13, 2.35, 22.581], [4.54, 7.482, 18.864], [7.736, 7.593, 24.59], [1.046, 7.593, 23.063], [8.881, 9.343, 24.165], [2.485, 7.591, 24.589], [10.13, 9.352, 22.579], [10.129, 5.852, 22.58], [5.157, 9.339, 20.252], [4.285, 3.028, 15.136], [2.126, 7.703, 17.347], [1.856, 0.369, 19.111], [2.158, 5.842, 22.776], [9.525, 8.694, 14.168], [6.295, 7.593, 23.065], [2.291, 0.19, 17.11], [6.295, 0.592, 23.064], [8.897, 7.39, 20.141], [7.408, 5.842, 22.779], [10.177, 7.598, 24.536], [0.402, 9.493, 18.847], [3.631, 2.342, 24.167], [4.88, 2.349, 22.582], [4.926, 4.097, 24.538], [4.926, 0.594, 24.537], [4.879, 5.852, 22.581], [6.912, 0.669, 17.228], [2.45, 9.094, 15.587], [9.772, 3.007, 16.577], [9.599, 5.243, 15.662], [3.429, 0.563, 14.589], [5.214, 4.139, 17.023], [8.07, 7.441, 14.116], [4.279, 7.944, 16.188], [0.122, 6.386, 17.184], [3.74, 4.495, 20.064], [6.405, 6.21, 16.056], [3.991, 4.62, 12.351], [0.914, 2.207, 15.618], [5.775, 7.964, 14.482], [8.493, 2.043, 19.319], [6.854, 1.261, 14.909], [5.957, 7.611, 21.001], [5.875, 2.742, 18.748], [9.294, 4.942, 18.523], [7.735, 5.253, 14.59], [3.658, 5.554, 17.434], [8.851, 7.526, 17.376], [5.025, 1.684, 13.742], [5.046, 0.93, 16.837]]}, "structure_after_r2SCAN": {"cell_angstrom": [10.5, 10.5, 30.0], "elements": "O Si O Si O O O Si Si Si Si O O O O O O O Si O O O O O O O O Si Si O O O Si Si Si Si O O O O O Si O Si Si O O Si O O O Si Si Si O O Si O O O O O O O O O O Si Si O O Si O O O Hf Hf O O O O Hf Hf O O Hf O O O Hf Hf O Hf O O O O O O Hf Hf Hf O Hf Hf O O O O O O O O O Hf Hf Hf O O O O Hf Hf O O O Hf O O Hf O Hf Hf O Hf O O O O Hf O O O O Pa Dy Pa O O Dy O O Pa O O O O Dy O O O O O Dy O O Pa O", "tags": "000111001000100001110011001000101100001100001110000111111100111110111110122111221122221221111121112222111211111111122221222222111121212122122222111111111111111111111111", "positions_angstrom": [[5.39, 8.342, 6.04], [2.246, 3.444, 6.124], [2.34, 6.485, 8.108], [4.405, 9.393, 11.89], [9.11, 5.145, 10.959], [7.273, 1.692, 12.448], [1.194, 2.421, 5.407], [0.856, 8.887, 6.623], [7.852, 4.369, 10.263], [4.861, 2.137, 6.739], [2.404, 6.354, 6.479], [0.125, 1.775, 7.732], [9.841, 9.353, 10.312], [1.341, 10.381, 6.185], [5.27, 7.155, 8.356], [6.27, 3.005, 6.751], [5.158, 4.375, 8.599], [3.322, 3.643, 10.1], [2.216, 1.08, 11.231], [5.89, 6.314, 13.154], [3.773, 2.955, 5.832], [7.704, 4.504, 8.634], [9.14, 0.161, 13.659], [5.623, 2.264, 10.501], [3.962, 6.274, 6.11], [1.108, 8.76, 8.22], [1.872, 8.315, 10.512], [6.443, 4.4, 7.604], [5.823, 9.786, 6.654], [7.312, 9.922, 6.065], [7.468, 0.187, 10.41], [1.628, 7.661, 5.884], [5.591, 4.918, 12.474], [7.132, 1.683, 10.852], [0.986, 2.712, 8.712], [5.941, 8.342, 9.212], [6.418, 5.698, 6.611], [5.719, 9.681, 8.283], [3.613, 0.225, 11.235], [0.018, 8.269, 12.516], [4.353, 1.982, 8.29], [0.433, 1.247, 6.228], [5.031, 0.62, 6.18], [8.786, 10.09, 6.618], [0.609, 9.083, 11.291], [5.105, 8.582, 10.616], [3.657, 8.539, 13.042], [1.553, 7.498, 9.122], [9.752, 8.802, 6.355], [9.444, 0.815, 5.766], [1.853, 4.984, 5.789], [2.748, 3.935, 11.576], [0.15, 5.116, 10.419], [3.702, 7.266, 17.175], [1.131, 0.041, 11.814], [2.507, 2.418, 12.177], [8.268, 1.501, 13.76], [5.587, 10.094, 12.848], [0.121, 3.906, 9.359], [8.699, 10.322, 8.233], [7.539, 8.248, 9.496], [6.494, 4.789, 11.072], [6.162, 3.825, 13.537], [0.368, 6.514, 9.662], [1.618, 1.684, 9.836], [2.088, 3.343, 7.723], [1.363, 4.79, 11.483], [8.424, 9.627, 9.643], [4.65, 3.071, 9.424], [8.184, 2.775, 10.345], [8.894, 2.917, 14.162], [5.295, 6.881, 6.754], [3.213, 3.066, 17.26], [7.522, 0.666, 24.181], [7.194, 9.416, 22.367], [5.024, 5.954, 19.94], [7.449, 3.98, 18.804], [0.516, 7.64, 20.602], [9.962, 0.671, 24.13], [4.665, 9.422, 22.171], [1.047, 5.946, 18.747], [1.949, 4.001, 18.608], [0.831, 4.166, 22.656], [2.271, 4.165, 24.183], [4.712, 7.671, 24.129], [8.667, 5.916, 23.756], [6.519, 9.457, 18.489], [7.522, 4.166, 24.185], [1.944, 2.416, 22.368], [4.604, 2.546, 20.021], [7.244, 7.643, 17.503], [7.064, 9.254, 16.031], [9.878, 2.485, 20.065], [5.604, 0.761, 20.458], [2.272, 0.665, 24.182], [0.715, 4.073, 20.447], [6.456, 5.801, 18.518], [0.313, 0.64, 20.468], [7.194, 2.418, 22.369], [3.416, 5.916, 23.757], [3.417, 9.415, 23.756], [6.081, 4.168, 22.658], [7.458, 3.669, 16.568], [9.921, 5.832, 19.968], [9.85, 9.057, 20.039], [1.944, 9.416, 22.368], [0.511, 2.398, 18.311], [3.185, 9.874, 19.428], [8.856, 1.133, 16.526], [2.749, 2.079, 19.587], [1.098, 4.483, 16.731], [8.666, 4.215, 20.423], [5.986, 4.153, 20.517], [0.602, 8.143, 15.08], [2.604, 1.927, 15.774], [0.83, 0.666, 22.657], [8.668, 2.417, 23.758], [9.962, 4.172, 24.126], [9.916, 2.423, 22.172], [4.364, 7.551, 18.648], [7.522, 7.666, 24.182], [0.832, 7.666, 22.654], [8.667, 9.416, 23.757], [2.271, 7.665, 24.18], [9.916, 9.425, 22.171], [9.915, 5.925, 22.171], [4.998, 9.396, 19.916], [4.018, 3.104, 14.742], [2.172, 7.752, 16.98], [1.713, 0.42, 18.704], [1.944, 5.915, 22.368], [9.484, 8.738, 14.127], [6.081, 7.666, 22.656], [2.237, 0.239, 16.756], [6.081, 0.666, 22.656], [8.686, 7.516, 19.406], [7.194, 5.915, 22.37], [9.963, 7.671, 24.127], [0.254, 9.541, 18.439], [3.417, 2.415, 23.758], [4.666, 2.422, 22.174], [4.712, 4.17, 24.129], [4.712, 0.668, 24.128], [4.665, 5.925, 22.173], [6.911, 0.721, 17.006], [2.561, 9.118, 15.112], [9.732, 3.161, 16.28], [9.686, 5.226, 15.341], [3.26, 0.62, 14.244], [5.062, 4.059, 16.548], [8.052, 7.505, 13.896], [4.369, 8.187, 15.978], [0.333, 6.497, 16.714], [3.615, 4.55, 19.653], [6.528, 6.484, 15.96], [3.976, 4.689, 12.288], [0.768, 2.254, 15.25], [5.906, 8.124, 14.376], [8.283, 2.074, 18.945], [6.993, 1.232, 14.755], [5.857, 7.681, 20.628], [5.734, 2.768, 18.33], [9.231, 4.963, 18.116], [7.691, 5.351, 14.525], [3.78, 5.688, 16.953], [9.042, 7.61, 16.75], [5.07, 1.587, 13.792], [5.047, 1.152, 16.144]]}, "notes_on_the_results": {"known_limit": "Where our DFT code holds a lanthanide's 4f shell in the core, it uses pslibrary's PAW files with an added f projector. That projector was set by agreement with VASP, so a repeat in VASP isn't wholly independent. "}, "run_times": ["melt and quench of 2 cells with the learned potential PET-MAD, 64 runs (168 atoms): 2,068 to 5,717 s each on 4 vCPUs (AMD EPYC, Intel Xeon).", "r²SCAN relaxation in our DFT code, 128 runs (168 atoms): 324 to 1,745 s each on 16 vCPUs (AMD EPYC, Intel Xeon).", "HSE06 single point in our DFT code, 4 runs (168 atoms): 558 to 1,203 s each on 16 vCPUs (AMD EPYC, Intel Xeon)."]}